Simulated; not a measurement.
{"series": "Zn in the voids of amorphous mononitrides", "what_changes": "the metal", "about": "These values are gathered from the members' own records, and the series may have further members that aren't given here. A pair of members is compared in the methods that have both. The methods disagree on it if two put it in opposite orders, each by more than any stated margin, and it's otherwise too close to tell if one is within that margin. Signs are counted likewise. A percentage is null where the mean size is within the margin. Agreement between methods doesn't show that they're right.", "quantities": [{"quantity": "the mean solution energy of an extra atom that was put into a void, against its element, in eV", "methods_and_checks": ["Plane-wave PAW DFT, on paths that a learned potential proposed, in cells of 100 to 120 atoms that learned potentials quenched. The other methods are single points on them, and PBEsol's and RPBE's are scaled to their own volumes. This missed its check. It rests on three loose measurements of Cu's activation energy, with a mark of 25% on average. The last probably includes the energy of solution, and our mean top over the element is 58% under it. We found no value that we could use for amorphous Ta–N, Ta–Si–N, Ti–Si–N, W–N or a carbide. In 32 scored cases in metallic glasses the same barrier was on average 53% off, and too low in all. So these single hops' barriers and rates shouldn't be taken for those of long-range diffusion. No solution energy was checked. Sites differ, so in nitrides and carbides a case's mean solution energy has a standard error of about 0.24 eV (34% of its typical size), and its mean barrier one of 0.23 eV (18%). In other hosts those are 0.16 eV (26%) and 0.18 eV (16%)."], "members": [{"member": "amorphous TiN", "note": "In 1 of 4 places it took a host atom's site. Its record has doubts on 2 of 4 places.", "PBEsol": 0.89, "RPBE": 1.26}, {"member": "amorphous VN"}, {"member": "amorphous NbN", "note": "Its record has doubts on 4 of 6 places.", "PBEsol": 0.85, "RPBE": 1.21}, {"member": "amorphous MoN", "note": "Its record has doubts on 1 of 6 places.", "PBEsol": 0.41, "RPBE": 0.83}, {"member": "amorphous TaN", "note": "Its record has doubts on 3 of 6 places.", "PBEsol": 0.86, "RPBE": 1.25}, {"member": "amorphous WN", "note": "Its record has doubts on 3 of 6 places.", "PBEsol": 0.77, "RPBE": 1.23}]}, {"quantity": "the mean barrier of the lowest single hop that was found from where it came to rest, in eV", "methods_and_checks": ["Plane-wave PAW DFT, on paths that a learned potential proposed, in cells of 100 to 120 atoms that learned potentials quenched. The other methods are single points on them, and PBEsol's and RPBE's are scaled to their own volumes. This missed its check. It rests on three loose measurements of Cu's activation energy, with a mark of 25% on average. The last probably includes the energy of solution, and our mean top over the element is 58% under it. We found no value that we could use for amorphous Ta–N, Ta–Si–N, Ti–Si–N, W–N or a carbide. In 32 scored cases in metallic glasses the same barrier was on average 53% off, and too low in all. So these single hops' barriers and rates shouldn't be taken for those of long-range diffusion. No solution energy was checked. Sites differ, so in nitrides and carbides a case's mean solution energy has a standard error of about 0.24 eV (34% of its typical size), and its mean barrier one of 0.23 eV (18%). In other hosts those are 0.16 eV (26%) and 0.18 eV (16%)."], "members": [{"member": "amorphous TiN", "note": "In 1 of 4 places it took a host atom's site. Its record has doubts on 2 of 4 places.", "r²SCAN": 1.74, "PBEsol": 1.65, "RPBE": 1.57}, {"member": "amorphous VN"}, {"member": "amorphous NbN", "note": "Its record has doubts on 4 of 6 places.", "r²SCAN": 1.64, "PBEsol": 1.61, "RPBE": 1.43}, {"member": "amorphous MoN", "note": "Its record has doubts on 1 of 6 places.", "r²SCAN": 0.99, "PBEsol": 0.97, "RPBE": 0.86}, {"member": "amorphous TaN", "note": "Its record has doubts on 3 of 6 places.", "r²SCAN": 1.89, "PBEsol": 1.8, "RPBE": 1.72}, {"member": "amorphous WN", "note": "Its record has doubts on 3 of 6 places.", "r²SCAN": 1.06, "RPBE": 1.0}]}, {"quantity": "the mean energy at that hop's top, against the guest's element, in eV", "methods_and_checks": ["Plane-wave PAW DFT, on paths that a learned potential proposed, in cells of 100 to 120 atoms that learned potentials quenched. The other methods are single points on them, and PBEsol's and RPBE's are scaled to their own volumes. This missed its check. It rests on three loose measurements of Cu's activation energy, with a mark of 25% on average. The last probably includes the energy of solution, and our mean top over the element is 58% under it. We found no value that we could use for amorphous Ta–N, Ta–Si–N, Ti–Si–N, W–N or a carbide. In 32 scored cases in metallic glasses the same barrier was on average 53% off, and too low in all. So these single hops' barriers and rates shouldn't be taken for those of long-range diffusion. No solution energy was checked. Sites differ, so in nitrides and carbides a case's mean solution energy has a standard error of about 0.24 eV (34% of its typical size), and its mean barrier one of 0.23 eV (18%). In other hosts those are 0.16 eV (26%) and 0.18 eV (16%)."], "members": [{"member": "amorphous TiN", "note": "In 1 of 4 places it took a host atom's site. Its record has doubts on 2 of 4 places.", "r²SCAN": 2.84, "PBEsol": 2.54, "RPBE": 2.82}, {"member": "amorphous VN"}, {"member": "amorphous NbN", "note": "Its record has doubts on 4 of 6 places.", "r²SCAN": 2.68, "PBEsol": 2.46, "RPBE": 2.64}, {"member": "amorphous MoN", "note": "Its record has doubts on 1 of 6 places.", "r²SCAN": 1.54, "PBEsol": 1.38, "RPBE": 1.69}, {"member": "amorphous TaN", "note": "Its record has doubts on 3 of 6 places.", "r²SCAN": 3.01, "PBEsol": 2.66, "RPBE": 2.97}, {"member": "amorphous WN", "note": "Its record has doubts on 3 of 6 places.", "r²SCAN": 1.99, "PBEsol": 1.8, "RPBE": 2.23}]}]}